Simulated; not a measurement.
{"formula": "Cs3W2Cl9", "space_group": "P6_3/mmc", "property": "a calculation that gave no result", "of": {"calculation": "magnetocrystalline anisotropy", "settings": {"functional": "r2SCAN", "self-consistent": true}}, "method": {"name": "magnetocrystalline anisotropy, for the crystal as relaxed in r²SCAN+U+rVV10 (U = 3 eV on W)", "program": "dft"}, "notes": ["The remaining notes are on the crystal's structure and ground state.", "The magnetic orders were compared without spin–orbit coupling, which is strong on W, and can change which is lowest.", "r²SCAN+U+rVV10 can choose the wrong magnetic order, or give one to a crystal that really has none."], "caution": "The crystal's structure or ground state is in some doubt; see the notes after the results.", "structure": {"cell": {"a": 7.236, "c": 17.91}, "sites": [["Cs", "2b", 0, 0, 0.25], ["Cs", "4f", "1/3", "2/3", 0.0742], ["W", "4f", "1/3", "2/3", 0.6653], ["Cl", "6h", 0.5043, 0.0086, 0.25], ["Cl", "12k", 0.1733, 0.3466, 0.5906]], "relaxed_in": "r²SCAN+U+rVV10 (U = 3 eV on W)", "starting_structure": "a measured one from the Crystallography Open Database"}, "ground_state": {"method": "r²SCAN+U+rVV10", "program": "dft", "energy_above_hull_meV_per_atom": 0, "magnetic_order": "antiferromagnetic"}, "notes_on_the_results": {"notes": ["The anisotropy is not settled, since letting the spins cant changes it by more than their canting explains, as where the runs fill the orbitals in different ways. The finest k-mesh has 8 points, with a smearing of 0.05 eV.", "The remaining notes are on the crystal's structure and ground state.", "The lowest calculated mixture of competing phases rests on the fitted energy of W, with which that metal's compounds are usually off by 0.1 eV for each of its atoms, and seldom by over 0.3. Alloys and other metal-rich compounds of W are left out in r²SCAN+U+rVV10, and one of them might lower the mixture.", "The ground state's band edges weren't searched for again with spin–orbit coupling, so its gap with that may be too wide.", "The gap in r²SCAN+U+rVV10 may be too narrow, but a U on Mo or W can also open a gap in a crystal that is really a metal.", "A U works against bonds between atoms of Mo or W, and favours moments in their place: in our tests with r²SCAN, it removed the pairs of MoO₂'s measured structure, and took the real La₂Mo₂O₇ from 9 to 67 meV per atom above the hull. Here such atoms have moments and lie near enough to bond, so those moments, the structure and any gap may be false, and the crystal may seem more stable than it is."]}, "run_times": {"this_calculation": ["r²SCAN single point with force-theorem magnetic anisotropy, stopped by an error (56 atoms, 8 k-points, spin-polarised): 5.7 min on 16 vCPUs (AMD EPYC).", "r²SCAN single point (56 atoms, 8 k-points, spin-polarised): 56 s on 16 vCPUs (AMD EPYC).", "pymatgen, Ewald sums of magnetic dipoles: 1 s on 4 vCPUs (Intel Xeon).", "r²SCAN+SOC single point, 6 runs (56 atoms, 8 k-points): 12 to 20 min each on 16 vCPUs (AMD EPYC), summing to 99 min.", "Together these used 28 vCPU-hours."]}}